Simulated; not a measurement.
{"title": "On bare monoclinic HfO₂(-111), WF₆ converts the oxide: one Hf atom leaves with F ligands, and the rest of the reagent stays", "sort": "conversion", "process": "A model of a step in thermal atomic layer etching. Materials and reagents are varied systematically, so this pair needn't be a known or workable etch.", "surface": "bare monoclinic HfO₂(-111). The reacting atom is one of the top Hf atoms, chosen for its low coordination. It starts with 6 O as neighbours.", "notation": "Each energy is that of its equation's right side less the left, so it's negative where energy is released. What isn't in square brackets is a gas.", "series": [{"series": "On oxides, WF₆ converts the oxide: a metal atom leaves with F ligands, and the rest of the reagent stays", "what_changes": "the surface", "here": "bare monoclinic HfO₂(-111)"}, {"series": "On bare monoclinic HfO₂(-111), a reagent converts the oxide: one Hf atom leaves with F ligands, and the rest of the reagent stays", "what_changes": "the reagent", "here": "WF₆"}], "method": {"slab": "The slab was cut from the bulk crystal, with 3 trilayers, of which the lowest is held. Its back is bare and relaxed. For this record DFT relaxed all but the 36 held atoms of the slab's 108 (Hf₃₆O₇₂), in a periodic cell of 11.87 by 12.09 Å at 114° (1.31 nm²) that is 27.5 Å high.", "dft": "Plane-wave PAW DFT in our DFT code, with a cutoff of 570 eV (around which the plane waves fade out), the Γ point alone, Gaussian smearing of 0.02 eV and a dipole correction. Each gas is one molecule in a box, at the same cutoff. Structures were converged on r²SCAN+rVV10's own forces, to 0.03 eV/Å unless a doubt says otherwise, by our optimiser, in which a learned potential only chooses the next point. Each energy is then a single point with a search for lower electronic states, magnetic ones included. The values in HSE06-D3(BJ), rev-vdW-DF2, RPBE and ωB97M-V are such single points on r²SCAN+rVV10's structures, and not those methods' own minima or saddles. RPBE has no dispersion term, so can put a state that dispersion binds, as it does a large adsorbed molecule, far too high.", "search": "Each changed surface was searched with the potential PET-MAD-S 1.6, learned from r²SCAN without spin, with D3(BJ) added, in 576 relaxations from random starts, short hot dynamics, ligands placed anew and hops of anions. Only forms in which every ligand is whole and bonded to some metal atom or the new centre, and no other metal atom has moved by over 1.6 Å, were counted. Those counts include a deeper search, from new starts and with more moves of anions, for the surface with 1 W in place of its Hf atom, and 2 F adsorbed. Molecules' shapes and spins were searched with the learned potential OrbMol-v2. DFT relaxed the lowest one or few of each, and its own lowest is given. A lower form may exist."}, "known_errors": ["This sort of step hasn't been checked against measurements on surfaces.", "A search with twice the effort and another seed led DFT to a form of one of the changed surfaces over 0.1 eV lower in 11 of 46 repeated cases (by up to 1.33 eV). Those repeats were made without any deeper search. On halides, slabs with 1.5 to 2.1 times the atoms changed 12 cases' energies by 0.076 eV on average (2.1% of their mean size), and by at most 0.22. VASP, on the same structures and where it found the same total moments, changed 26 cases' energies by 0.035 eV on average (1.3% of their mean size), and by at most 0.18. A finer k-mesh changed 24 cases' energies by 0.007 eV on average (0.2% of their mean size), and by at most 0.08.", "With two or more ligands on the atom, one search alone can miss a far lower form. ", "Molecules and crystals passed our check of the changes between like cases, against measured or tabulated enthalpies, which include the vibrations that these energies lack. r²SCAN+rVV10's mean errors, with their shares of the enthalpies' mean size, were 0.17 eV (5%) for 19 sublimations of halides, 0.10 eV (9%) for 13 gaseous dimers and adducts, 0.31 eV (33%) for 9 gas reactions that each exchange two to four F for Cl (half of it from InF₃ alone) and 0.33 eV (35%) for 4 reactions that form gaseous acetylacetonates. In the first two groups its values mostly lie above the enthalpies. On r²SCAN+rVV10's structures the four shares were 4, 8, 50 and 52% in HSE06-D3(BJ); 11, 10, 39 and 46% in rev-vdW-DF2; 43, 42, 41 and 53% in RPBE; 4, 5, 35 and 24% in ωB97M-V.", "Energies are electronic ones, extrapolated to no smearing, with no zero-point, thermal or entropy terms and no spin–orbit coupling. They hold for this slab and coverage, and the slab's size wasn't varied for this case.", "These are differences between minima. No barrier was calculated, nor any decomposition of the ligands, and each gas is the one written molecule, though some would condense or form larger ones.", "A conversion counts from the free reagent and the bare surface, so it includes the binding of all that stays. The merely adsorbed reagent may lie far lower, so a negative value doesn't show that the oxide is etched."], "values": [{"quantity": "energy of the conversion", "definition": "[the starting surface] + WF₆ → [the surface with 1 W in place of its Hf atom, and 2 F adsorbed] + HfF₄", "eV": {"r²SCAN+rVV10": -1.45, "HSE06-D3(BJ)": -1.64, "rev-vdW-DF2": -1.53, "RPBE": -1.54, "ωB97M-V": -1.49}, "agreement": "The 4 methods with dispersion agree on the sign, and span 0.19 eV, or 13% of r²SCAN+rVV10's value. RPBE, without dispersion, has the same sign as r²SCAN+rVV10."}], "states": {"about": "All of these are r²SCAN+rVV10's, unless a key names another method. An atom's number is its place in the cell, and a bonded neighbour is any atom within about 1.3 times the sum of the covalent radii. A slab's gap and edges are those of the whole thin slab at its k-points, surface states and underside included, so they aren't the material's own. Where a molecule has no bound empty level, its LUMO is a state of its box. The dipole is the whole cell's, and is positive where its positive end is on top. Numbers differ from state to state. Positions are those of the reacting atom, its ligands and their bonded neighbours, or of the atoms around a vacancy, with the vacuum along +z.", "each": [{"state": "the starting surface", "formula": "Hf₃₆O₇₂", "bonded_neighbours_Å": {"Hf99": "O106 1.97, O75 1.99, O96 2.11, O78 2.24, O102 2.26, O105 2.26"}, "bonds_that_tie_it_to_the_surface_Å": {"Hf99": [1.97, 1.99, 2.11, 2.24, 2.26, 2.26]}, "bader_charges_e": {"Hf99": 2.69}, "gap_eV": {"r²SCAN+rVV10": 4.56, "HSE06-D3(BJ)": 5.67}, "band_edges_from_the_vacuum_eV": {"r²SCAN+rVV10": {"highest_filled": -6.86, "lowest_empty": -2.3}, "HSE06-D3(BJ)": {"highest_filled": -7.54, "lowest_empty": -1.87}}, "dipole_e_Å": 0.0, "positions_Å": "O75 -0.26 2.71 12.28; O78 -3.05 3.57 12.62; O96 0.09 5.15 13.83; Hf99 -1.19 3.47 13.87; O102 -2.40 1.60 14.22; O105 -2.34 5.36 14.33; O106 0.33 2.60 14.77"}, {"state": "WF₆", "formula": "WF₆", "bonded_neighbours_Å": {"W1": "F2 1.84, F3 1.84, F7 1.84, F5 1.84, F4 1.84, F6 1.84"}, "bader_charges_e": {"W1": 3.51, "F7": -0.58}}, {"state": "the surface with 1 W in place of its Hf atom, and 2 F adsorbed", "formula": "Hf₃₅WO₇₂F₂", "other_starts_relaxed_by_dft_lie_higher_by_eV": [0.13, 0.13, 0.25], "bonded_neighbours_Å": {"W108": "O105 1.80, O101 1.86, O75 1.90, O96 1.96, O104 2.08, O78 2.13"}, "bonds_that_tie_it_to_the_surface_Å": {"W108": [1.8, 1.86, 1.9, 1.96, 2.08, 2.13]}, "ligands'_bonds_to_metal_atoms_Å": ["F: F109–Hf92 1.91", "F: F110–Hf88 1.92"], "bader_charges_e": {"W108": 3.09, "F109": -0.71, "F110": -0.73, "sum over the ligands": -1.44}, "gap_eV": {"r²SCAN+rVV10": 3.33, "HSE06-D3(BJ)": 4.41}, "band_edges_from_the_vacuum_eV": {"r²SCAN+rVV10": {"highest_filled": -7.6, "lowest_empty": -4.27}, "HSE06-D3(BJ)": {"highest_filled": -8.33, "lowest_empty": -3.93}}, "dipole_e_Å": -0.54, "positions_Å": "O75 -0.46 2.64 12.35; O78 -2.91 3.60 12.50; Hf88 2.03 5.67 13.51; Hf92 -1.71 -0.68 13.79; O96 -0.03 5.09 13.57; O101 -2.60 2.59 14.64; O104 -2.28 5.30 14.27; O105 0.10 2.76 14.72; W108 -1.24 3.56 13.82; F109 -1.87 0.15 15.50; F110 1.85 5.93 15.41"}, {"state": "HfF₄", "formula": "HfF₄", "bonded_neighbours_Å": {"Hf1": "F5 1.89, F2 1.89, F4 1.89, F3 1.89"}, "bader_charges_e": {"Hf1": 2.78, "F2": -0.69, "F3": -0.69, "F4": -0.69, "F5": -0.69}, "homo_lumo_gap_eV": {"r²SCAN+rVV10": 9.38, "HSE06-D3(BJ)": 10.48}, "positions_Å": "Hf1 7.72 7.95 7.55; F2 6.52 6.53 7.22; F3 7.17 9.48 6.59; F4 7.73 8.34 9.40; F5 9.46 7.45 7.01"}]}, "run_times": ["r²SCAN+rVV10 relaxation in our DFT code, with the learned potential PET-MAD choosing the steps, 5 runs (108 to 110 atoms): 40 to 98 s each on 16 vCPUs (AMD EPYC, Intel Xeon).", "r²SCAN+rVV10 single point in our DFT code, with a search for lower electronic states, 5 runs (108 to 110 atoms): 88 to 254 s each on 16 vCPUs (AMD EPYC, Intel Xeon).", "search for low forms with the learned potential PET-MAD and D3(BJ), 3 runs (110 to 111 atoms): 1,664 to 3,919 s each on 16 vCPUs (AMD EPYC, Intel Xeon).", "search for low forms with the learned potential PET-MAD and D3(BJ), 2 runs (108 to 111 atoms): 1,807 to 2,414 s each on 32 vCPUs (AMD EPYC).", "rev-vdW-DF2 single point in our DFT code, with a search for lower electronic states, 2 runs (108 to 110 atoms): 42 to 111 s each on 16 vCPUs (AMD EPYC, Intel Xeon).", "RPBE single point in our DFT code, with a search for lower electronic states, 2 runs (108 to 110 atoms): 43 to 52 s each on 16 vCPUs (AMD EPYC).", "HSE06-D3(BJ) single point in our DFT code, with a search for lower electronic states, 2 runs (108 to 110 atoms): 19 to 22 s each on one H200.", "ωB97M-V single point in our DFT code, with a search for lower electronic states, 2 runs (108 to 110 atoms): 45 to 58 s each on one H200.", "search for a molecule's low forms with the learned potential OrbMol-v2, 2 runs (5 to 7 atoms): 16 to 25 s each on 8 vCPUs (AMD EPYC, Intel Xeon).", "r²SCAN+rVV10 relaxation of a molecule in our DFT code, with the learned potential OrbMol-v2 choosing the steps, 2 runs (5 to 7 atoms): 17 to 21 s each on 16 vCPUs (AMD EPYC).", "r²SCAN+rVV10 single point of a molecule in our DFT code, with a search for lower electronic states, 2 runs (5 to 7 atoms): 41 to 57 s each on 8 vCPUs (AMD EPYC).", "rev-vdW-DF2 single point of a molecule in our DFT code, with a search for lower electronic states, 2 runs (5 to 7 atoms): 22 to 24 s each on 8 vCPUs (AMD EPYC).", "RPBE single point of a molecule in our DFT code, with a search for lower electronic states, 2 runs (5 to 7 atoms): 11 to 15 s each on 8 vCPUs (AMD EPYC).", "HSE06-D3(BJ) single point of a molecule in our DFT code, with a search for lower electronic states, 2 runs (5 to 7 atoms): 8 to 11 s each on one H200.", "ωB97M-V single point of a molecule in our DFT code, with a search for lower electronic states (7 atoms): 12 s on one H200.", "ωB97M-V single point of a molecule in our DFT code, with a search for lower electronic states (5 atoms): 17 s on one H100."]}